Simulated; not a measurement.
{"formula": "YSc2ZnO", "space_group": "P4/mmm", "property": "orbital make-up of the electronic states", "method": {"name": "r²SCAN, with Löwdin's projections of the states", "program": "our DFT code", "known_error": "In our tests on 61 crystals, our DFT code and VASP agreed within 0.05 eV on a centre and 1 point on a share nine times in ten, but another choice of orbitals often changes a share by 10 to 60% of itself, and typically moves a centre by 0.1 eV, or by 0.3 for an early metal's d and 0.7 for a metal's p."}, "notes": ["Our DFT code projects the states on free atoms' orbitals, made orthogonal by Löwdin's method, and our own script averages over energy, so counts and shares are approximate.", "A shell's centre is the mean energy of the middle 80% of its filled states, over all its element's atoms, and its marks are the means around their 10% and 90% points. Its count includes its share of the bonds, so a formally empty shell has one too.", "What a shell has below the lowest energy that is counted, as in the 2s bands of N, O and F, is left out, so its count can be short.", "In our tests against measurement (in arXiv:1505.05245 and arXiv:2007.11150), r²SCAN put the d states of Zn and Cd 1.6 to 3.2 eV too high.", "Energies are from the Fermi level, and states are counted down to −12 eV, or −17 for Zn 3d. A shell may have gaps between its marks, so its centre is a mean and needn't be a level. Weight in a distant band can pull a mark far out, and the centre too.", "Densities of states are of both spins, and are converged to about 5%, except beside narrow peaks and in dips. Those at the Fermi level are averaged over about 0.1 eV, so beside a steep edge they take in its tail.", "The rest of the states lies in shells that aren't named, such as most elements' outer s, or in no orbital, as between the atoms. Most metals' empty p shells aren't projected on, so their neighbours' counts and shares take in part of that weight.", "The d shells of Y and Sc are wide enough to take in part of the neighbours' states, so their weight in the filled states and at the Fermi level can be too high."], "structure": {"cell": {"a": 4.394, "c": 4.648}, "sites": [["Y", "1a", 0, 0, 0], ["Sc", "2e", 0, 0.5, 0.5], ["Zn", "1c", 0.5, 0.5, 0], ["O", "1b", 0, 0, 0.5]], "relaxed_in": "r²SCAN", "starting_structure": "a calculated one from the Alexandria database"}, "values": {"filled_shells": {"Y 4d": {"electrons_per_atom": 2.4, "centre_eV": -1.94, "lower_mark_eV": -6.6, "upper_mark_eV": -0.4}, "Sc 3d": {"electrons_per_atom": 1.9, "centre_eV": -1.65, "lower_mark_eV": -6.5, "upper_mark_eV": -0.3}, "Zn 3d": {"electrons_per_atom": 9.9, "centre_eV": -6.84, "lower_mark_eV": -6.9, "upper_mark_eV": -6.8}, "O 2p": {"electrons_per_atom": 4.9, "centre_eV": -6.94, "lower_mark_eV": -7.6, "upper_mark_eV": -6.1}}, "states_at_the_fermi_level_per_eV_per_atom": 0.42, "mean_states_per_eV_per_atom_in_ranges_from_the_fermi_level": {"−1.5 to 0 eV": 0.64, "−0.3 to 0 eV": 0.41, "0 to 0.3 eV": 0.47, "0 to 1.5 eV": 0.87}, "shares_at_the_fermi_level_percent": {"Sc 3d": 70, "Y 4d": 25, "O 2p": 1, "Zn 3d": 1, "the rest": 3}, "states_at_the_fermi_level_per_eV_per_atom_of_its_element": {"Y 4d": 0.54, "Sc 3d": 0.74, "Zn 3d": 0.014, "O 2p": 0.018}}, "ground_state": {"method": "r²SCAN", "program": "our DFT code", "energy_above_hull_meV_per_atom": 45, "magnetic_order": "none"}, "notes_on_the_results": {"notes": ["Within 1.5 eV of the Fermi level the density of states, per eV and atom and averaged over about 0.1 eV, is highest (1.55) at +1.10 eV. Within 1.5 eV of the Fermi level it is lowest (0.40) at −0.25 eV."]}, "run_times": {"this_property": ["Our DFT code, r²SCAN single point with density of states (5 atoms, 8×8×8 k-mesh, 3,150-point k-mesh for the density of states): 21 s on 4 vCPUs (AMD EPYC)."]}}